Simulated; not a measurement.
{"formula": "Pt2Cu5", "space_group": "C2/m", "property": "plasma frequency and Fermi velocity", "method": {"name": "r²SCAN", "program": "The DFT code and BoltzTraP2 26.3.1", "known_error": "In our tests on 28 metals, its plasma frequencies missed the measured ones by 13% in the median and were mostly too high, most of all in the magnets Fe and FeSn, at 1.7 and 2.6 times the measured."}, "notes": ["BoltzTraP2 interpolated the bands from 5121 irreducible k-points. The sums over the Fermi surface are at 300 K, without spin–orbit coupling. The plasma frequency is Drude's, unscreened. All electrons are taken to have one mean free path λ, which isn't calculated. Correlations that make electrons heavier are left out."], "structure": {"cell": {"a": 8.175, "b": 3.787, "c": 5.789, "beta": 98.26}, "sites": [["Pt", "4i", 0.2908, 0, 0.8468], ["Cu", "2a", 0, 0, 0], ["Cu", "4i", 0.1373, 0, 0.429], ["Cu", "4i", 0.4248, 0, 0.2959]], "relaxed_in": "r²SCAN", "starting_structure": "a calculated one from the Alexandria database"}, "values": {"plasma_frequency_eV": 5.57, "rms_fermi_velocity_1e5_m_per_s": 7.16, "resistivity_times_mean_free_path_1e-16_ohm_m2": 11.9, "lowest_plasma_frequency_eV": 5.31, "highest_plasma_frequency_eV": 6.07, "resistivity_times_mean_free_path_along_best_axis_1e-16_ohm_m2": 10.8, "resistivity_times_mean_free_path_along_worst_axis_1e-16_ohm_m2": 12.7}, "ground_state": {"method": "r²SCAN", "program": "dft", "energy_above_hull_meV_per_atom": 35, "magnetic_order": "none"}, "notes_on_the_results": {"notes": ["The plasma frequency is 6.07 eV at 10° from the normal to the bc plane and 5.31 across that direction, with a root mean square of 5.57. On their own k-mesh, these sums have 0.29 states per eV and atom at the Fermi level.", "The resistivity times λ is 10.8 × 10⁻¹⁶ Ω m² at 6° from the normal to the bc plane, 12.5 along b and 12.7 at 6° from c, with a harmonic mean of 11.9."]}, "run_times": {"this_property": ["r²SCAN single point with band energies, 12 runs (7 atoms, 576 k-points): from 10 s (bands at 224 k-points) to 25 s (bands at 1,025 k-points) on 16 vCPUs (AMD EPYC), summing to 3.1 min.", "BoltzTraP2, band interpolation and Boltzmann transport, 3 runs (7 atoms, 5 bands): from 9 s (224 irreducible k-points) to 23 s (1,691 irreducible k-points) on 4 vCPUs (AMD EPYC), summing to 44 s.", "BoltzTraP2, band interpolation and Boltzmann transport (7 atoms, 5 bands, 5,121 irreducible k-points): 62 s on 32 vCPUs (AMD EPYC).", "Together these used 86 vCPU-minutes."]}}